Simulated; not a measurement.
{"formula": "KAlBr6", "space_group": "P1", "property": "Bader charges", "method": {"name": "r²SCAN+rVV10, with Bader's analysis of the density", "program": "our DFT code", "known_error": "In our tests on over 100 crystals, our DFT code's and VASP's mean charges of an element differed by 0.01 e in the median, and by about 0.3 e at most, in perchlorates, where our DFT code's match a calculation with all the electrons."}, "notes": ["Sites are numbered by element in the order of the structure's list, and are given only where an element's atoms differ by 0.05 e or more.", "A Bader charge is not an oxidation state: in a salt it's usually smaller, and in an alloy it also counts how the atoms share the space.", "Our own script averages the atoms' charges, and gives any maximum of the density on a bond between two like atoms of a non-metal or metalloid to those atoms.", "The remaining notes are on the crystal's structure and ground state.", "The gap of a halide in r²SCAN+rVV10 is typically 25 to 35% too narrow, by our tests."], "caution": "The crystal's structure or ground state is in some doubt; see the notes after the results.", "values": {"mean_charges_e": {"K": 0.86, "Al": 2.36, "Br": -0.54}, "charges_of_unlike_sites_e": {"Br1": -0.78, "Br2": -0.04, "Br3": -0.8, "Br4": -0.15, "Br5": -0.79, "Br6": -0.65}, "mean_basin_volumes_Å3": {"K": 22.3, "Al": 5.3, "Br": 39.8}}, "structure": {"cell": {"a": 5.712, "b": 6.864, "c": 7.698, "alpha": 82.97, "beta": 105.21, "gamma": 112.84}, "sites": [["K", "1a", 0, 0, 0], ["Al", "1a", 0.1418, 0.9345, 0.5339], ["Br", "1a", 0.2703, 0.7763, 0.3514], ["Br", "1a", 0.2184, 0.5408, 0.9131], ["Br", "1a", 0.4754, 0.1104, 0.7721], ["Br", "1a", 0.5795, 0.4945, 0.1288], ["Br", "1a", 0.9658, 1.1703, 0.3745], ["Br", "1a", 0.8246, 0.6666, 0.6621]], "relaxed_in": "r²SCAN+rVV10", "starting_structure": "a calculated one from the Open Quantum Materials Database"}, "ground_state": {"method": "r²SCAN+rVV10", "program": "our DFT code", "energy_above_hull_meV_per_atom": 31, "magnetic_order": "none"}, "notes_on_the_results": {"notes": ["The remaining notes are on the crystal's structure and ground state.", "The crystal's relaxation moved far from the starting structure."]}, "run_times": {"this_property": ["Our DFT code, r²SCAN+rVV10 single point with Bader charges (8 atoms, 168 k-points): 22 s on 16 vCPUs (Intel Xeon)."]}}